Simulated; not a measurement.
{"formula": "Li2YPaSe4", "space_group": "P2/m", "property": "band gap", "method": {"name": "HSE06, without phonons or spin–orbit coupling", "program": "dft", "known_error": "In our tests HSE06 left no gap in two magnets that are measured to have one of about 1 eV or more."}, "notes": ["The calculation keeps the crystal's symmetry, so it could miss a gap that needs orbitals or charges to order, or atoms to pair.", "The remaining notes are on the crystal's structure and ground state.", "Few compounds of Pa have been made, so a missing competing phase is likelier than usual.", "A partly filled 5f shell has several states in r²SCAN, and a calculation can end in one that is up to 0.1 eV per atom above the lowest, with another gap and another ranking of the magnetic orders.", "r²SCAN puts the filled 5f levels of protactinium too high and the empty ones too low, which can close a gap.", "r²SCAN can give a metal moments that are too large, or that the real one lacks, and can choose the wrong order."], "caution": "The crystal's structure or ground state is in some doubt; see the notes after the results.", "values": {"band_gap_eV": 0.0}, "structure": {"cell": {"a": 6.987, "b": 4.011, "c": 7.108, "beta": 109.69}, "sites": [["Li", "1a", 0, 0, 0], ["Li", "1f", 0, 0.5, 0.5], ["Y", "1e", 0.5, 0.5, 0], ["Pa", "1g", 0.5, 0, 0.5], ["Se", "2m", 0.245, 0, 0.7494], ["Se", "2n", 0.2399, 0.5, 0.2394]], "relaxed_in": "r²SCAN", "starting_structure": "a calculated one from the Alexandria database"}, "ground_state": {"method": "r²SCAN", "program": "dft", "energy_above_hull_meV_per_atom": 38, "band_gap_eV": 0.0, "band_gap_with_spin_orbit_eV": 0.0, "magnetic_order": "antiferromagnetic"}, "notes_on_the_results": {"notes": ["The valence and conduction bands overlap, by at least 0.23 eV.", "The remaining notes are on the crystal's structure and ground state.", "The ground state's moments on protactinium are the spins alone, without the orbital moments that spin–orbit coupling brings. The real moments on protactinium, and their order, may be quite different, or they may vanish.", "In its magnetic order, a distortion shifts atoms by up to 0.02 Å, which is averaged out in the structure that is given."]}, "run_times": {"this_property": ["HSE06 single point with band energies, 2 runs (32 atoms, 18 k-points, bands at 9 k-points, spin-polarised): 36 to 87 min each on 32 vCPUs (Intel Xeon).", "PBEsol+U single point, 3 runs (32 atoms, 4 k-points, spin-polarised): 64 s to 3.4 min each on 4 vCPUs (Intel Xeon), summing to 5.6 min.", "PBEsol+U search for the lowest filling of the orbitals (32 atoms, 4 k-points, spin-polarised, light settings): 3.9 min on 4 vCPUs (Intel Xeon).", "Together these used 67 vCPU-hours."]}}